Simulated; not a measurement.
{"title": "HF replacing NH₂ on (*N)₂(*NH)Ti(NH₂), with H₂O as the proton's relay, on β-Si₃N₄(0001) with 6.0 NH₂ and 6.0 NH per nm²", "sort": "exchange of an end group", "process": "chemical etching, by neutral molecules or atoms in a vacuum, with no ions, light or solvent", "equation": "(*N)₂(*NH)Ti(NH₂) + HF(g) + H₂O(g) → (*N)₂(*NH)TiF + H₂O(g) + NH₃(g)", "notation": "A star marks an atom that is bound to the rest of the solid, a dot a dangling bond, and (g) one molecule or atom in the gas.", "surface": "β-Si₃N₄(0001) with 6.0 NH₂ and 6.0 NH per nm². Ti took the place of the reacting Si atom.", "molecules": ["HF, hydrogen fluoride", "H₂O, water"], "series": [{"series": "A molecule breaks one of a surface atom's bonds (the etchant: HF; the surface: β-Si₃N₄(0001) with 6.0 NH₂ and 6.0 NH per nm²; the site: 1; the bond: to NH₂; the atom's end groups: (NH₂); the atom's bonds to the solid: 3; the reacting element: Ti)", "what_changes": "the proton's relay", "here": "H₂O"}, {"series": "A molecule breaks one of a surface atom's bonds (the etchant: HF; the proton's relay: H₂O; the surface: β-Si₃N₄(0001) with 6.0 NH₂ and 6.0 NH per nm²; the site: 1; the bond: to NH₂; the atom's end groups: (NH₂); the atom's bonds to the solid: 3)", "what_changes": "the reacting element", "here": "Ti"}], "method": {"slab": "The slab was cut from the bulk crystal, with five atomic planes. Its lowest layers are held at the bulk's places, and their cut bonds are capped with H. Its top was annealed with the learned potential PET-MAD-S 1.6, and r²SCAN+rVV10 then chose among several forms. For this record DFT relaxed all but the 60 held atoms of the slab's 159 (TiSi₄₄N₆₉H₄₅), in a periodic cell of 13.16 by 13.16 Å at 120° (1.50 nm²) that is 25 Å high. The cell's sides and the held atoms' places were set beforehand, with our DFT code, another plane-wave PAW code.", "dft": "Plane-wave PAW DFT in VASP 6.6.1, with a cutoff of 500 eV, the Γ point alone, Gaussian smearing of 0.01 eV and a dipole correction. Each gas is one molecule in a box, at the same cutoff. The PAW datasets are VASP's F_GW_new, H_GW, N_GW_new, O_GW_new, Si and Ti_sv_GW, whose projectors are applied in real space on slabs. Structures were converged on r²SCAN+rVV10's own forces, to 0.03 eV/Å unless a doubt says otherwise, by our optimiser, in which a learned potential only chooses the next point. Each energy is then a single point from a fresh start, with its total moment held at a whole number. Where a closed shell on a slab had orbitals that polarise easily, or a narrow gap, a start with opposed moments was tried too, and a triplet if that won, if the gap was narrow or, in r²SCAN+rVV10, if one atom had filled and empty levels close together. A molecule with a small gap was tried at other total moments. Other methods began from r²SCAN+rVV10's moments, and on a slab kept an open shell's total. The lowest state is given, and that search can miss a lower one. The values in HSE06-D3(BJ), rev-vdW-DF2 and RPBE are such single points on r²SCAN+rVV10's structures, and not those methods' own minima or saddles. RPBE has no dispersion term, so can put a state that dispersion binds, as it does a large adsorbed molecule, far too high. Short launches in RPBE start each run, seed its spins, and print the charges of r²SCAN+rVV10's orbitals, which they then hold still. Their energies and forces, of which VASP can warn, aren't used. HSE06's exact exchange is on VASP's coarser grid (PRECFOCK = Fast), which by an estimate puts about 1% of such cases off by 0.02 to 0.05 eV, or over 10% of a small value.", "search": "Paths were searched with the potential PET-MAD (PET-MAD-S 1.6, learned from r²SCAN without spin), with D3(BJ) added. From 1 choice of reacting atoms it relaxed 235 poses with the bonds half made, tried to climb from 29 of them to saddles, and drove the bonds from 16 other starts, and found 33 paths, repeats included. 9 of the lowest paths were then tried in DFT. The record gives one that runs downhill from the gas if there is one, and otherwise the lowest, preferring those without side reactions. Each saddle has a negative curvature in DFT, and was followed down on both sides. A lower path, or another reaction altogether, may exist. Any barrier between the gas and the path's start wasn't searched for in DFT. Beside those counts, a second search from 40 new starts, with another learned potential, offered DFT two further paths. The path that is given came from it. The lowest product was also sought by a second search, from new starts. Adsorbed forms were then sought again, by 350 relaxations on PET-MAD, this time also keeping those in which a proton passes to a base. Some began on the nearby NH₂ groups, which was only tried for hydrogen halides. DFT relaxed 3 of the new forms, which gave the adsorbed complex.", "clusters": "A value “on a cluster” is the slab's in HSE06-D3(BJ), plus the named method's less HSE06-D3(BJ)'s on H16FN5OSi2Ti, which is cut from each structure around the reacting atoms, with H on its 9 cut bonds. A gas is its own cluster. Those runs are PySCF's, all-electron and scalar-relativistic (X2C), with density fitting and no counterpoise correction. The functionals are in x2c-TZVPPall with added diffuse functions, and the VV10 and rVV10 terms are evaluated on densities that were converged without them. CCSD(T) is on restricted Hartree–Fock orbitals in x2c-TZVPPall, with a frozen core, and without the empty natural orbitals that MP2 and HSE06 hardly fill. MP2 adds those orbitals and the step to x2c-QZVPPall with diffuse functions, without extrapolating. Whatever the cluster leaves out, such as most of a molecule's binding by dispersion, stays the hybrid's. As a test of the cut, the change from r²SCAN+rVV10 to HSE06-D3(BJ) in the barrier differs by 0.07 eV between cluster and slab, or 30% of that value. In six steps of deposition, ωB97M-V's values on a cluster lay a mean 0.07 eV (6%) from its values on the whole slab in our DFT code, mostly binding more, and 0.19 eV (25%) for one adsorption.", "zero_point_terms": "They are harmonic, from the vibrations of 13 atoms at and around the reacting bonds, with all the others held. DFT's are from central differences of 0.03 Å, which soften the turning of an X–H, so that a free H₂'s or HF's reads up to about 200i cm⁻¹. "}, "known_errors": ["Where 17 saddles from the same search were set against experiments, mostly for small molecules on silicon and metals, r²SCAN+rVV10's energy from the gas was off by 0.38 eV on average (70% of their mean size), and too low in 16. Against seven measured activation energies of eliminations from silanes, halodisilanes and germanes in the gas, r²SCAN+rVV10 with zero-point terms was off by 0.18 eV on average (8%), and missed our mark on the changes between like reactions (0.28 eV off, or about 100% of their mean size). On those molecules ωB97M-V (7%) and CCSD(T) (5%) met our marks. The highest step of one atom's removal didn't predict the measured activation energies of eight whole etches of Si and SiO₂, and missed our mark. Three of those, all by halogens or their atoms, had a stage for which no path to a stable product was found, and the other five were off by 0.8 eV on average (about 80%). These checks, and any counts of repeated searches, are from calculations in our DFT code, another code. The quickest 26 of 28 steps that were searched afresh in both codes had the same sort of outcome, though in one a search found only a part of the path. Their r²SCAN+rVV10 barriers and other energies differed by a mean 0.018 eV (under 2%), and by at most 0.05 eV but for two reaction energies (0.13 and 0.28 eV), whose searches probably found different products. The other 2 weren't compared.", "In a random 44 steps with a whole barrier, a harder search from another seed moved that by a mean 0.04 eV (3%), and lowered no highest saddle by over 0.05 eV, but in two it found only a barrier 0.3 or 0.5 eV (5 or 48%) higher. Of eight with a partial or stray path, it lowered one by 1.05 eV (75% of those barriers' mean). Of 11 with no barrier, it gave a saddle in one. ", "Energies are electronic ones, extrapolated to no smearing, with no zero-point, thermal or entropy terms and no spin–orbit coupling. They hold for this slab and coverage, and the slab's size wasn't varied for this case.", "A lower adsorbed form may still lie nearby. "], "doubts": ["The crystal's own narrow channels run straight through the slab, to its held back.", "Some of these results are doubtful; see the notes after them."], "reacting_bonds": {"mechanism_searched": "The reacting Ti atom gains F, and the N atom from which it parts gains H. The proton goes by way of H₂O, which takes it and gives up one of its own.", "site_and_mechanism": "by a relay", "bonds_to_form": ["Ti85–F160", "O162–H161", "N133–H163"], "bonds_to_break": ["F160–H161", "O162–H163", "Ti85–N133"]}, "outcome": "Three saddles were found on the path. The step's largest rise is from intermediate 3 to the products apart.", "values": [{"quantity": "barrier"}, {"quantity": "saddle's energy from the gas", "definition": "The energy of saddle 1 less that of the reactants apart. It's negative where the saddle lies below the gas's level.", "eV": {"r²SCAN+rVV10": -1.27, "CCSD(T) on a cluster": -0.96, "HSE06-D3(BJ)": -1.17, "rev-vdW-DF2": -1.24, "ωB97M-V on a cluster": -0.99}, "agreement": "The slab's 3 methods with dispersion agree on the sign, and span 0.10 eV, or 8% of r²SCAN+rVV10's value. RPBE, without dispersion, has the same sign as r²SCAN+rVV10.", "zero_point_term_to_add_eV": {"r²SCAN+rVV10": 0.08}}, {"quantity": "reverse barrier"}, {"quantity": "largest rise"}, {"quantity": "adsorption energy", "definition": "The energy of the adsorbed complex less that of the reactants apart. It's negative where the gas binds, and includes a proton's move to a base. Only places near the reacting sites were searched.", "eV": {"r²SCAN+rVV10": -1.84, "CCSD(T) on a cluster": -1.51, "HSE06-D3(BJ)": -1.63, "rev-vdW-DF2": -1.72, "ωB97M-V on a cluster": -1.57}, "agreement": "The slab's 3 methods with dispersion agree on the sign, and span 0.21 eV, or 11% of r²SCAN+rVV10's value. RPBE, without dispersion, has the same sign as r²SCAN+rVV10.", "zero_point_term_to_add_eV": {"r²SCAN+rVV10": 0.26}}, {"quantity": "reaction energy", "definition": "The energy of the products apart less that of the reactants apart. It's negative where the step releases energy. The surface after was relaxed from this path's end, and may not be in its lowest form.", "eV": {"r²SCAN+rVV10": -1.36, "CCSD(T) on a cluster": -1.22, "HSE06-D3(BJ)": -1.25, "rev-vdW-DF2": -1.3, "ωB97M-V on a cluster": -1.29}, "agreement": "The slab's 3 methods with dispersion agree on the sign, and span 0.11 eV, or 8% of r²SCAN+rVV10's value. RPBE, without dispersion, has the same sign as r²SCAN+rVV10.", "zero_point_term_to_add_eV": {"r²SCAN+rVV10": 0.07}}, {"quantity": "reaction energy before anything leaves", "definition": "The energy of the path's end less that of the reactants apart.", "eV": {"r²SCAN+rVV10": -2.17, "CCSD(T) on a cluster": -1.96, "HSE06-D3(BJ)": -2.0, "rev-vdW-DF2": -2.03, "ωB97M-V on a cluster": -2.02}, "agreement": "The slab's 3 methods with dispersion agree on the sign, and span 0.17 eV, or 8% of r²SCAN+rVV10's value. RPBE, without dispersion, has the same sign as r²SCAN+rVV10.", "zero_point_term_to_add_eV": {"r²SCAN+rVV10": 0.21}}, {"quantity": "desorption energy of what leaves", "definition": "The energy of the products apart less that of the path's end. It includes the surface's relaxation afterwards, and no barrier to it was searched for.", "eV": {"r²SCAN+rVV10": 0.81, "CCSD(T) on a cluster": 0.74, "HSE06-D3(BJ)": 0.75, "rev-vdW-DF2": 0.73, "ωB97M-V on a cluster": 0.73}, "agreement": "The slab's 3 methods with dispersion agree on the sign, and span 0.08 eV, or 10% of r²SCAN+rVV10's value. RPBE, without dispersion, has the same sign as r²SCAN+rVV10.", "zero_point_term_to_add_eV": {"r²SCAN+rVV10": -0.14}}], "notes": ["In the adsorbed complex a proton is already shared or has passed to a base, and no other bond has changed.", "Where two minima follow each other on the path, the saddle between them wasn't located. They can differ in conformation or in bonding.", "A separate search over sites and conformers found no product of this equation alone that lies more than 0.05 eV below this path's."], "states": {"about": "All of these are r²SCAN+rVV10's, unless a key names another method. An atom's number is its place in the cell, and a bonded neighbour is any atom within about 1.3 times the sum of the covalent radii, which at a saddle can be a mere contact. Energies count from the surface before the step, with any arriving gas far away. An imaginary wavenumber is from DFT's curvature along a direction that the optimiser's model gave, so its size is roughly a lower limit. Stiff vibrations are the harmonic ones above 1300 cm⁻¹, of the atoms around the reacting bonds alone. A slab's gap and edges are those of the whole thin slab at its k-points, surface states and underside included, so they aren't the material's own. Where a molecule has no bound empty level, its LUMO is a state of its box. The dipole is the whole cell's, and is positive where its positive end is on top. Bader's charges are from VASP's smooth valence density, in basins that critic2 found, and in tests lay up to 0.23 e from those of our DFT code (about 6% of Si's, and 10% of H's). ", "in_order": [{"state": "the surface before the step", "is": "a minimum", "lengths_Å": {"Ti85–N133": 1.95}, "stiff_vibrations_per_cm": [1497, 3379, 3497, 3600], "bonded_neighbours_Å": {"Ti85": "N99 1.89, N94 1.90, N79 1.91, N133 1.95", "N133": "H139 1.01, H136 1.01, Ti85 1.95"}, "bader_charges_e": {"Ti85": 2.11, "N133": -1.41}, "gap_eV": {"r²SCAN+rVV10": 3.0, "HSE06-D3(BJ)": 4.12}, "band_edges_from_the_vacuum_eV": {"r²SCAN+rVV10": {"highest_filled": -4.27, "lowest_empty": -1.27}, "HSE06-D3(BJ)": {"highest_filled": -4.87, "lowest_empty": -0.75}}, "dipole_e_Å": 0.73}, {"state": "the first arriving gas", "is": "a molecule of HF", "lengths_Å": {"F160–H161": 0.92}, "stiff_vibrations_per_cm": [4055], "bonded_neighbours_Å": {"F160": "H161 0.92", "H161": "F160 0.92"}, "bader_charges_e": {"F160": -0.77, "H161": 0.77}, "homo_lumo_gap_eV": {"r²SCAN+rVV10": 9.72, "HSE06-D3(BJ)": 10.73}}, {"state": "the second arriving gas", "is": "a molecule of H₂O", "lengths_Å": {"O162–H163": 0.96}, "stiff_vibrations_per_cm": [1629, 3778, 3882], "bonded_neighbours_Å": {"O162": "H163 0.96, H164 0.96", "H163": "O162 0.96"}, "bader_charges_e": {"O162": -1.25, "H163": 0.62}, "homo_lumo_gap_eV": {"r²SCAN+rVV10": 7.19, "HSE06-D3(BJ)": 7.95}}, {"state": "the adsorbed complex", "is": "a minimum off the path, the lowest that was found before the step's heavy atoms react, which may lie at another site", "energy_eV": -1.84, "lengths_Å": {"O162–H161": 2.53, "F160–H161": 1.59, "O162–H163": 0.99, "H161–N133": 1.06, "H161–Ti85": 2.67}, "bonded_neighbours_Å": {"Ti85": "N79 1.87, N94 1.89, N99 1.89, N133 2.14, N100 2.60", "N133": "H139 1.02, H136 1.02, H161 1.06, Ti85 2.14", "F160": "none", "H161": "N133 1.06", "O162": "H164 0.96, H163 0.99", "H163": "O162 0.99"}, "bader_charges_e": {"Ti85": 2.08, "N133": -1.41, "F160": -0.83, "H161": 0.56, "O162": -1.31, "H163": 0.67, "sum over the atoms from the gas": -0.29}, "gap_eV": {"r²SCAN+rVV10": 2.66, "HSE06-D3(BJ)": 3.8}, "dipole_e_Å": 0.4, "other_bonds_since_the_reactants": "N133–H161 formed"}, {"state": "the path's start", "is": "a minimum", "energy_eV": -1.29, "lengths_Å": {"Ti85–F160": 4.8, "O162–H161": 1.47, "N133–H163": 1.54, "F160–H161": 0.99, "O162–H163": 1.06, "Ti85–N133": 2.03}}, {"state": "saddle 1", "is": "a saddle", "energy_eV": -1.27, "lengths_Å": {"Ti85–F160": 4.5, "O162–H161": 1.37, "N133–H163": 1.29, "F160–H161": 1.03, "O162–H163": 1.22, "Ti85–N133": 2.07}, "angles_deg": {"H161–F160–Ti85": 56, "N133–Ti85–F160": 48, "F160–H161–O162": 174, "H163–O162–H161": 97, "O162–H163–N133": 170, "Ti85–N133–H163": 107}, "imaginary_wavenumber_per_cm": 541, "bonded_neighbours_Å": {"Ti85": "N94 1.88, N79 1.89, N99 1.89, N133 2.07", "N133": "H139 1.02, H136 1.02, H163 1.29, Ti85 2.07", "F160": "H161 1.03", "H161": "F160 1.03", "O162": "H164 0.96, H163 1.22", "H163": "O162 1.22, N133 1.29"}, "bader_charges_e": {"Ti85": 2.1, "N133": -1.4, "F160": -0.83, "H161": 0.73, "O162": -1.27, "H163": 0.58}, "gap_eV": {"r²SCAN+rVV10": 2.88, "HSE06-D3(BJ)": 4.03}, "dipole_e_Å": 0.22}, {"state": "intermediate 1", "is": "a minimum", "energy_eV": -1.72, "lengths_Å": {"Ti85–F160": 3.67, "O162–H161": 1.01, "N133–H163": 1.02, "F160–H161": 1.55, "O162–H163": 2.4, "Ti85–N133": 2.13}, "bonded_neighbours_Å": {"Ti85": "N79 1.88, N94 1.88, N99 1.88, N133 2.13", "N133": "H139 1.02, H163 1.02, H136 1.07, Ti85 2.13", "F160": "none", "H161": "O162 1.01", "O162": "H164 0.96, H161 1.01", "H163": "N133 1.02"}, "bader_charges_e": {"Ti85": 2.08, "N133": -1.42, "F160": -0.82, "H161": 0.69, "O162": -1.34, "H163": 0.47}, "gap_eV": {"r²SCAN+rVV10": 2.72, "HSE06-D3(BJ)": 3.86}, "dipole_e_Å": 0.45}, {"state": "saddle 2", "is": "a saddle", "energy_eV": -1.61, "lengths_Å": {"Ti85–F160": 2.94, "O162–H161": 1.0, "N133–H163": 1.02, "F160–H161": 1.56, "O162–H163": 2.65, "Ti85–N133": 2.18}, "angles_deg": {"H161–F160–Ti85": 87, "N133–Ti85–F160": 57, "F160–H161–O162": 173, "H163–O162–H161": 73, "O162–H163–N133": 108, "Ti85–N133–H163": 114}, "bonded_neighbours_Å": {"Ti85": "N99 1.87, N79 1.89, N94 1.89, N133 2.18", "N133": "H163 1.02, H139 1.02, H136 1.04, Ti85 2.18", "F160": "none", "H161": "O162 1.00", "O162": "H164 0.96, H161 1.00", "H163": "N133 1.02"}, "bader_charges_e": {"Ti85": 2.09, "N133": -1.41, "F160": -0.83, "H161": 0.69, "O162": -1.34, "H163": 0.46}, "gap_eV": {"r²SCAN+rVV10": 2.59, "HSE06-D3(BJ)": 3.74}, "dipole_e_Å": 0.59}, {"state": "intermediate 2", "is": "a minimum", "energy_eV": -2.18, "lengths_Å": {"Ti85–F160": 1.98, "O162–H161": 0.98, "N133–H163": 1.02, "F160–H161": 1.7, "O162–H163": 2.49, "Ti85–N133": 2.29}}, {"state": "intermediate 3", "is": "a minimum", "energy_eV": -2.2, "lengths_Å": {"Ti85–F160": 1.93, "O162–H161": 0.98, "N133–H163": 1.02, "F160–H161": 1.68, "O162–H163": 2.13, "Ti85–N133": 2.4}, "bonded_neighbours_Å": {"Ti85": "N94 1.88, N99 1.90, N79 1.93, N133 2.40, F160 1.93", "N133": "H136 1.02, H139 1.02, H163 1.02, Ti85 2.40", "F160": "Ti85 1.93", "H161": "O162 0.98", "O162": "H164 0.96, H161 0.98", "H163": "N133 1.02"}, "bader_charges_e": {"Ti85": 2.16, "N133": -1.31, "F160": -0.77, "H161": 0.67, "O162": -1.29, "H163": 0.47}, "gap_eV": {"r²SCAN+rVV10": 2.67, "HSE06-D3(BJ)": 3.83}, "dipole_e_Å": 0.85}, {"state": "saddle 3", "is": "a saddle", "energy_eV": -2.1, "lengths_Å": {"Ti85–F160": 1.89, "O162–H161": 0.98, "N133–H163": 1.02, "F160–H161": 1.68, "O162–H163": 2.15, "Ti85–N133": 3.08}, "angles_deg": {"H161–F160–Ti85": 118, "N133–Ti85–F160": 65, "F160–H161–O162": 170, "H163–O162–H161": 74, "O162–H163–N133": 150, "Ti85–N133–H163": 93}, "bonded_neighbours_Å": {"Ti85": "N99 1.88, N94 1.89, N79 1.89, F160 1.89", "N133": "H139 1.02, H136 1.02, H163 1.02", "F160": "Ti85 1.89", "H161": "O162 0.98", "O162": "H164 0.96, H161 0.98", "H163": "N133 1.02"}, "bader_charges_e": {"Ti85": 2.14, "N133": -1.27, "F160": -0.76, "H161": 0.68, "O162": -1.3, "H163": 0.45}, "gap_eV": {"r²SCAN+rVV10": 2.82, "HSE06-D3(BJ)": 3.96}, "dipole_e_Å": 0.77}, {"state": "the path's end", "is": "a minimum", "energy_eV": -2.17, "lengths_Å": {"Ti85–F160": 1.86, "O162–H161": 0.98, "N133–H163": 1.02, "F160–H161": 1.7, "O162–H163": 2.23, "Ti85–N133": 3.95}, "bonded_neighbours_Å": {"Ti85": "F160 1.86, N99 1.88, N79 1.89, N94 1.89", "N133": "H136 1.01, H139 1.02, H163 1.02", "F160": "Ti85 1.86", "H161": "O162 0.98", "O162": "H164 0.96, H161 0.98", "H163": "N133 1.02"}, "bader_charges_e": {"Ti85": 2.14, "N133": -1.28, "F160": -0.74, "H161": 0.66, "O162": -1.27, "H163": 0.45}, "gap_eV": {"r²SCAN+rVV10": 2.9, "HSE06-D3(BJ)": 4.04}, "dipole_e_Å": 0.69}, {"state": "the surface after the step", "is": "a minimum", "lengths_Å": {"Ti85–F160": 1.82}, "stiff_vibrations_per_cm": [3338], "bonded_neighbours_Å": {"Ti85": "F160 1.82, N99 1.89, N79 1.89, N94 1.90", "F160": "Ti85 1.82"}, "bader_charges_e": {"Ti85": 2.15, "F160": -0.72}, "gap_eV": {"r²SCAN+rVV10": 2.92, "HSE06-D3(BJ)": 4.07}, "band_edges_from_the_vacuum_eV": {"r²SCAN+rVV10": {"highest_filled": -4.51, "lowest_empty": -1.59}, "HSE06-D3(BJ)": {"highest_filled": -5.1, "lowest_empty": -1.03}}, "dipole_e_Å": 0.53}, {"state": "the first leaving gas", "is": "a molecule of H₂O", "lengths_Å": {"O162–H161": 0.96}, "stiff_vibrations_per_cm": [1635, 3782, 3885], "bonded_neighbours_Å": {"H161": "O162 0.96", "O162": "H161 0.96, H164 0.96"}, "bader_charges_e": {"H161": 0.63, "O162": -1.25}, "homo_lumo_gap_eV": {"r²SCAN+rVV10": 7.19, "HSE06-D3(BJ)": 7.96}}, {"state": "the second leaving gas", "is": "a molecule of NH₃", "lengths_Å": {"N133–H163": 1.01}, "stiff_vibrations_per_cm": [1662, 1664, 3450, 3571, 3573], "bonded_neighbours_Å": {"N133": "H136 1.01, H163 1.01, H139 1.01", "H163": "N133 1.01"}, "bader_charges_e": {"N133": -1.21, "H163": 0.41}, "homo_lumo_gap_eV": {"r²SCAN+rVV10": 6.21, "HSE06-D3(BJ)": 6.75}}]}, "structures": {"about": "Positions in Å of the reacting groups and the atoms that hold them, with the vacuum along +z. The minima and saddles are r²SCAN+rVV10's. The slab is periodic in its plane, so two bonded atoms may be printed a cell apart.", "the path's start": "N79 2.00 1.32 11.45; Ti85 1.75 2.07 13.18; N94 2.22 3.89 13.23; N99 -0.12 2.37 12.97; N133 2.00 1.33 15.06; H136 2.96 1.18 15.36; H139 1.54 0.42 15.15; F160 3.39 4.27 17.12; H161 2.51 3.85 16.98; O162 1.22 3.21 16.67; H163 1.48 2.39 16.04; H164 0.82 2.85 17.46", "saddle 1": "N79 2.00 1.32 11.45; Ti85 1.75 2.06 13.17; N94 2.21 3.88 13.22; N99 -0.11 2.37 12.97; N133 1.97 1.33 15.09; H136 2.93 1.22 15.42; H139 1.54 0.40 15.18; F160 3.32 3.95 16.94; H161 2.34 3.64 16.82; O162 1.09 3.15 16.55; H163 1.44 2.19 15.89; H164 0.69 2.86 17.38", "saddle 2": "N79 1.97 1.32 11.48; Ti85 1.66 2.00 13.21; N94 2.20 3.82 13.22; N99 -0.14 2.40 12.94; N133 1.26 0.99 15.10; H136 2.24 0.89 15.44; H139 0.81 0.08 14.98; F160 3.69 1.69 15.33; H161 2.94 2.84 16.08; O162 2.36 3.54 16.49; H163 0.77 1.55 15.79; H164 2.59 3.54 17.42", "saddle 3": "N79 1.99 1.35 11.50; Ti85 1.66 2.01 13.24; N94 2.20 3.83 13.23; N99 -0.17 2.35 12.96; N133 0.29 2.36 15.98; H136 0.10 1.54 16.54; H139 -0.49 3.00 16.08; F160 2.58 1.24 14.70; H161 3.09 2.23 15.95; O162 3.25 2.92 16.63; H163 1.11 2.80 16.39; H164 3.68 2.46 17.36", "the path's end": "N79 2.00 1.33 11.46; Ti85 1.70 2.03 13.19; N94 2.20 3.86 13.21; N99 -0.14 2.34 12.97; N133 -0.45 2.61 16.45; H136 -0.97 2.41 17.30; H139 -0.86 3.44 16.04; F160 2.28 1.37 14.83; H161 2.58 2.59 15.98; O162 2.68 3.33 16.62; H163 0.49 2.86 16.72; H164 3.14 2.94 17.37"}, "notes_on_the_results": {"doubts": ["The path's start lies 0.55 eV above the adsorbed complex. No path up to it was converged, so a higher saddle may lie there."]}, "run_times": ["search for the step's paths with the learned potential PET-MAD and D3(BJ) (164 atoms): 13,467 s on 16 vCPUs (AMD EPYC).", "starts for a second search with the learned potential PET-MAD and D3(BJ) (164 atoms): 556 s on 8 vCPUs (AMD EPYC).", "searches for saddles and their ends with a learned potential, and not DFT (164 atoms): 171 s on one shared H100.", "single points on a second search's paths with the learned potential PET-MAD and D3(BJ) (164 atoms): 355 s on 4 vCPUs (AMD EPYC).", "search for the lowest product with the learned potential PET-MAD and D3(BJ), 2 runs (161 to 164 atoms): 474 to 578 s each on 16 vCPUs (AMD EPYC).", "first guesses at the step's saddles with the learned potential PET-MAD and D3(BJ) (161 atoms): 505 s on 16 vCPUs (AMD EPYC).", "relaxations with a learned potential, and not DFT (157 atoms): 25 s on one shared H100.", "checks of the proposed structures with the learned potential PET-MAD and D3(BJ) (161 atoms): 75 s on 8 vCPUs (Intel Xeon).", "search for adsorbed complexes with the learned potential PET-MAD and D3(BJ), 3 runs (164 atoms): 689 to 862 s each on 16 vCPUs (Intel Xeon).", "single points of a molecule or a capped cluster in HSE06-D3(BJ), ωB97M-V, r²SCAN+rVV10, in a triple-zeta basis, in PySCF, 6 runs (2 to 21 atoms): 9 to 201 s each on 8 vCPUs (AMD EPYC, Intel Xeon).", "CCSD(T) of a molecule or a capped cluster in a triple-zeta basis, with MP2 in a quadruple-zeta one, in PySCF, 2 runs (19 to 21 atoms): 835 to 901 s each on 16 vCPUs (AMD EPYC).", "CCSD(T) of a molecule or a capped cluster in a triple-zeta basis, with MP2 in a quadruple-zeta one, in PySCF, 4 runs (2 to 4 atoms): 6 to 10 s each on 8 vCPUs (AMD EPYC).", "single points of a molecule or a capped cluster in HSE06-D3(BJ), ωB97M-V, r²SCAN+rVV10, in a triple-zeta basis, in PySCF, 7 runs (26 atoms): 178 to 273 s each on 16 vCPUs (AMD EPYC, Intel Xeon).", "CCSD(T) of a molecule or a capped cluster in a triple-zeta basis, with MP2 in a quadruple-zeta one, in PySCF, in which at least one calculation stopped for want of memory, 7 runs (26 atoms): 77 to 138 s each on 16 vCPUs (AMD EPYC, Intel Xeon).", "CCSD(T) of a molecule or a capped cluster in a triple-zeta basis, with MP2 in a quadruple-zeta one, in PySCF, 7 runs (26 atoms): 1,647 to 2,717 s each on 32 vCPUs (AMD EPYC, Intel Xeon)."]}